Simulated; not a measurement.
{"material": "TiN(001) on Ni₂Si(100) (Co₂Si structure)", "family": "metal films on silicides and a germanide", "design": {"metal": "TiN(001)", "substrate": "Ni2Si(100)"}, "interface": "TiN(001) on Ni₂Si(100) (Co₂Si structure)", "metal_structure": "rock salt", "model": "A clean film on a clean face, at 0 K. It is strained to a common cell with at least six of its atoms to a layer, and never to a smaller one or a multiple of that, even where the two lattices match, so it usually meets the face at many different sites. The work of adhesion is the work to part them, or twice the metal's surface energy if that is less. The contact angle follows from it by the Young–Dupré equation.", "method": "r²SCAN+rVV10 with PAW at 450 eV, in the DFT code. The learned potential PET-MAD searched for the face's reconstruction and the film's placing, and DFT relaxed the lowest that it found, with the ceramic's lower half held and the film's outer layers rigid. There is no dipole correction. Each material's crystal and surface energy, and an insulator's band edges, were calculated once beforehand, and aren't among this design's timed runs.", "check_against_measurements": {"summary": "No measurement of wetting was found for these crystals, so the values are unchecked. On insulating oxides and halides, the same method's changes were 0.73 J/m² off, against 0.84 for predicting none.", "properties": {}}, "warnings": ["The film is perfectly ordered, and none of its elements is let gather at a face. Its contact angle is only formal."], "work_of_adhesion_J_per_m2": 2.18, "work_to_part_J_per_m2": 2.18, "work_to_part_before_sides_relax_J_per_m2": 3.25, "work_to_part_by_PET_MAD_J_per_m2": 1.38, "given_back_as_sides_relax_J_per_m2": {"film": 0.75, "ceramic": 0.31}, "contact_angle_degrees": 77, "metal_surface_energy_J_per_m2": 1.78, "ceramic_surface_energy_mean_of_both_faces_J_per_m2": 2.29, "first_layer_above_highest_ceramic_atom_angstrom": 1.87, "first_layer_to_nearest_ceramic_atom": {"N–Ni": {"least_angstrom": 1.91, "mean_angstrom": 2.72, "film_atoms": 15, "film_atoms_near_the_least": 5, "near_means_within_angstrom": 0.35}, "N–Si": {"least_angstrom": 2.67, "mean_angstrom": 3.24, "film_atoms": 15, "film_atoms_near_the_least": 4, "near_means_within_angstrom": 0.35}, "Ti–Ni": {"least_angstrom": 2.27, "mean_angstrom": 2.61, "film_atoms": 15, "film_atoms_near_the_least": 6, "near_means_within_angstrom": 0.35}, "Ti–Si": {"least_angstrom": 2.76, "mean_angstrom": 3.05, "film_atoms": 15, "film_atoms_near_the_least": 8, "near_means_within_angstrom": 0.35}}, "in_the_top_angstrom_of_a_cell_of_the_bare_face": "2 Ni and 2 Si", "area_angstrom2": 129.2, "film_principal_strains": [0.0362, -0.0688], "angle_as_laid_between_film_shortest_in_plane_bond_and_face_shortest_repeat_degrees": 32.3, "k_mesh": [3, 2, 1], "crystals": ["Ni₂Si is indexed in Pnma, with a = 4.908 Å, b = 3.693 Å, c = 6.997 Å, as DFT relaxed it. It started from the Crystallography Open Database's entry 2310985, which PET-MAD relaxed first."], "structure_relaxed_by_PET_MAD": {"cell_angstrom": [[-7.386, 6.997, 0.0], [-11.08, -6.997, 0.0], [0.0, 0.0, 28.564]], "elements": ["Ni", "Ni", "Ni", "Ni", "Ni", "Ni", "Ni", "Ni", "Ni", "Ni", "Si", "Si", "Si", "Si", "Si", "Si", "Si", "Si", "Si", "Si", "Ni", "Ni", "Ni", "Ni", "Ni", "Ni", "Ni", "Ni", "Ni", "Ni", "Ni", "Ni", "Ni", "Ni", "Ni", "Ni", "Ni", "Ni", "Ni", "Ni", "Si", "Si", "Si", "Si", "Si", "Si", "Si", "Si", "Si", "Si", "Ni", "Ni", "Ni", "Ni", "Ni", "Ni", "Ni", "Ni", "Ni", "Ni", "Ni", "Ni", "Ni", "Ni", "Ni", "Ni", "Ni", "Ni", "Ni", "Ni", "Si", "Si", "Si", "Si", "Si", "Si", "Si", "Si", "Si", "Si", "Ni", "Ni", "Ni", "Ni", "Ni", "Ni", "Ni", "Ni", "Ni", "Ni", "Ni", "Ni", "Ni", "Ni", "Ni", "Ni", "Ni", "Ni", "Ni", "Ni", "Si", "Si", "Si", "Si", "Si", "Si", "Si", "Si", "Si", "Si", "Ni", "Ni", "Ni", "Ni", "Ni", "Ni", "Ni", "Ni", "Ni", "Ni", "Ti", "Ti", "Ti", "Ti", "Ti", "Ti", "Ti", "Ti", "Ti", "Ti", "Ti", "Ti", "Ti", "Ti", "Ti", "N", "N", "N", "N", "N", "N", "N", "N", "N", "N", "N", "N", "N", "N", "N", "Ti", "Ti", "Ti", "Ti", "Ti", "Ti", "Ti", "Ti", "Ti", "Ti", "Ti", "Ti", "Ti", "Ti", "Ti", "N", "N", "N", "N", "N", "N", "N", "N", "N", "N", "N", "N", "N", "N", "N", "Ti", "Ti", "Ti", "Ti", "Ti", "Ti", "Ti", "Ti", "Ti", "Ti", "Ti", "Ti", "Ti", "Ti", "Ti", "N", "N", "N", "N", "N", "N", "N", "N", "N", "N", "N", "N", "N", "N", "N", "Ti", "Ti", "Ti", "Ti", "Ti", "Ti", "Ti", "Ti", "Ti", "Ti", "Ti", "Ti", "Ti", "Ti", "Ti", "N", "N", "N", "N", "N", "N", "N", "N", "N", "N", "N", "N", "N", "N", "N"], "positions_angstrom": [[-13.852, 2.156, 5.5], [-10.159, 2.156, 5.5], [-6.466, 2.156, 5.5], [-2.773, 2.156, 5.5], [-10.159, -4.841, 5.5], [-6.466, -0.36, 6.156], [-2.772, -0.36, 6.156], [-17.545, -0.36, 6.156], [-13.852, -0.36, 6.156], [-10.159, -0.36, 6.156], [-6.465, -2.65, 6.143], [-10.159, 4.346, 6.143], [-6.465, 4.346, 6.143], [-13.852, -2.65, 6.143], [-10.159, -2.65, 6.143], [-12.006, 0.926, 6.118], [-8.312, 0.926, 6.118], [-4.619, 0.926, 6.118], [-12.006, -6.071, 6.118], [-15.699, 0.926, 6.118], [-12.005, 3.131, 6.807], [-8.312, 3.131, 6.807], [-4.619, 3.131, 6.807], [-12.005, -3.866, 6.807], [-8.312, -3.866, 6.807], [-4.619, -1.458, 7.31], [-8.312, 5.539, 7.31], [-15.699, -1.458, 7.31], [-12.005, -1.458, 7.31], [-8.312, -1.458, 7.31], [-13.851, 1.484, 7.817], [-10.158, 1.484, 7.817], [-6.465, 1.484, 7.817], [-2.772, 1.484, 7.817], [-10.158, -5.513, 7.817], [-6.464, -3.036, 8.434], [-10.157, 3.96, 8.434], [-6.464, 3.96, 8.434], [-13.851, -3.036, 8.434], [-10.157, -3.036, 8.434], [-6.465, -0.737, 8.528], [-2.772, -0.737, 8.528], [-17.545, -0.737, 8.528], [-13.852, -0.737, 8.528], [-10.159, -0.737, 8.528], [-12.004, 2.696, 9.004], [-8.31, 2.696, 9.004], [-4.617, 2.696, 9.004], [-12.004, -4.3, 9.004], [-8.31, -4.3, 9.004], [-12.005, 0.438, 9.233], [-8.312, 0.438, 9.233], [-4.618, 0.438, 9.233], [-0.925, 0.438, 9.233], [-15.698, 0.438, 9.233], [-4.616, -2.051, 9.813], [-8.31, 4.945, 9.813], [-15.696, -2.051, 9.813], [-12.003, -2.051, 9.813], [-8.31, -2.051, 9.813], [-13.84, 2.004, 10.302], [-10.15, 2.018, 10.308], [-6.482, 2.01, 10.265], [-2.784, 1.982, 10.235], [-10.153, -5.012, 10.27], [-6.482, -0.441, 10.813], [-2.733, -0.466, 10.843], [-17.512, -0.472, 10.858], [-13.842, -0.483, 10.86], [-10.182, -0.461, 10.851], [-6.447, -2.717, 11.027], [-10.141, 4.263, 11.101], [-6.47, 4.247, 11.035], [-13.873, -2.763, 10.959], [-10.158, -2.739, 10.963], [-12.011, 0.747, 11.486], [-8.353, 0.744, 11.559], [-4.628, 0.731, 11.476], [-0.874, 0.724, 11.539], [-15.635, 0.744, 11.5], [-11.986, 3.017, 11.725], [-8.297, 3.008, 11.721], [-4.639, 3.004, 11.64], [-12.03, -3.964, 11.571], [-8.309, -3.951, 11.637], [-4.607, -1.503, 12.158], [-8.263, 5.464, 12.289], [-15.695, -1.507, 12.277], [-12.044, -1.474, 12.326], [-8.308, -1.461, 12.204], [-13.794, 1.338, 12.87], [-10.281, 1.349, 12.893], [-6.492, 1.422, 12.769], [-2.742, 1.428, 12.68], [-10.021, -5.608, 12.764], [-6.455, -3.123, 13.259], [-10.036, 3.85, 13.397], [-6.421, 3.881, 13.318], [-13.938, -3.144, 13.187], [-10.264, -3.136, 13.172], [-6.493, -0.917, 13.913], [-2.669, -0.855, 13.759], [-6.283, 6.233, 13.682], [-13.884, -0.874, 13.668], [-10.294, -0.904, 13.749], [-11.977, 2.641, 14.005], [-8.222, 2.632, 14.038], [-4.613, 2.59, 13.94], [-12.06, -4.39, 13.814], [-8.321, -4.399, 13.85], [-12.067, 0.354, 14.654], [-8.348, 0.328, 14.067], [-4.594, 0.324, 13.842], [-0.84, 0.39, 13.971], [-15.5, 0.499, 14.647], [-4.541, -2.073, 14.456], [-8.096, 5.04, 14.74], [-15.693, -2.104, 14.727], [-12.245, -2.268, 14.706], [-8.442, -2.213, 14.436], [-20.746, -2.852, 16.613], [-23.679, -2.393, 16.711], [-26.496, -1.848, 16.721], [-17.024, -0.501, 16.56], [-19.981, -0.042, 16.632], [-22.917, 0.4, 16.228], [-25.838, 0.902, 16.68], [-21.371, -5.614, 16.68], [-24.34, -5.14, 16.684], [-16.196, 2.347, 16.625], [-19.138, 2.755, 16.606], [-22.118, 3.194, 16.652], [-17.715, -3.345, 16.599], [-18.312, 5.607, 16.644], [-13.963, -0.95, 16.501], [-22.502, -4.001, 16.754], [-25.436, -3.528, 16.746], [-17.309, 3.931, 16.75], [-18.827, -1.689, 16.646], [-21.801, -1.155, 16.741], [-24.716, -0.714, 16.738], [-27.642, -0.24, 16.737], [-12.129, 0.215, 16.656], [-15.112, 0.668, 16.626], [-18.061, 1.14, 16.712], [-21.045, 1.586, 16.669], [-23.982, 2.015, 16.712], [-19.577, -4.458, 16.715], [-20.242, 4.406, 16.609], [-15.862, -2.145, 16.65], [-19.544, -4.449, 18.827], [-22.503, -3.997, 18.844], [-25.461, -3.543, 18.846], [-15.852, -2.129, 18.791], [-18.815, -1.669, 18.809], [-21.77, -1.17, 18.814], [-24.697, -0.712, 18.854], [-27.665, -0.258, 18.853], [-12.163, 0.191, 18.821], [-15.116, 0.651, 18.794], [-18.073, 1.128, 18.8], [-21.023, 1.604, 18.804], [-23.957, 2.062, 18.79], [-17.334, 3.921, 18.83], [-20.283, 4.402, 18.793], [-20.661, -2.82, 18.761], [-23.602, -2.356, 18.806], [-26.557, -1.898, 18.812], [-16.96, -0.505, 18.733], [-19.916, -0.034, 18.754], [-22.865, 0.444, 18.83], [-25.818, 0.912, 18.784], [-21.392, -5.629, 18.78], [-24.345, -5.176, 18.773], [-16.214, 2.289, 18.764], [-19.175, 2.769, 18.75], [-22.126, 3.236, 18.749], [-17.693, -3.296, 18.739], [-18.431, 5.565, 18.772], [-14.0, -0.97, 18.715], [-20.651, -2.83, 20.951], [-23.606, -2.364, 20.951], [-26.56, -1.897, 20.951], [-16.958, -0.498, 20.951], [-19.912, -0.032, 20.951], [-22.867, 0.435, 20.951], [-25.822, 0.901, 20.951], [-21.39, -5.629, 20.951], [-24.344, -5.162, 20.951], [-16.219, 2.301, 20.951], [-19.174, 2.767, 20.951], [-22.128, 3.234, 20.951], [-17.697, -3.297, 20.951], [-18.435, 5.566, 20.951], [-14.003, -0.964, 20.951], [-22.498, -3.996, 20.951], [-25.452, -3.53, 20.951], [-17.327, 3.933, 20.951], [-18.804, -1.664, 20.951], [-21.759, -1.198, 20.951], [-24.714, -0.731, 20.951], [-27.668, -0.265, 20.951], [-12.157, 0.202, 20.951], [-15.111, 0.668, 20.951], [-18.066, 1.135, 20.951], [-21.02, 1.601, 20.951], [-23.975, 2.068, 20.951], [-19.543, -4.463, 20.951], [-20.282, 4.4, 20.951], [-15.85, -2.13, 20.951], [-19.543, -4.463, 23.064], [-22.498, -3.996, 23.064], [-25.452, -3.53, 23.064], [-15.85, -2.13, 23.064], [-18.805, -1.664, 23.064], [-21.759, -1.198, 23.064], [-24.714, -0.731, 23.064], [-27.668, -0.265, 23.064], [-12.157, 0.202, 23.064], [-15.111, 0.668, 23.064], [-18.066, 1.135, 23.064], [-21.02, 1.601, 23.064], [-23.975, 2.068, 23.064], [-17.327, 3.933, 23.064], [-20.282, 4.4, 23.064], [-20.651, -2.83, 23.064], [-23.606, -2.364, 23.064], [-26.56, -1.897, 23.064], [-16.958, -0.498, 23.064], [-19.912, -0.032, 23.064], [-22.867, 0.435, 23.064], [-25.822, 0.901, 23.064], [-21.39, -5.629, 23.064], [-24.344, -5.162, 23.064], [-16.219, 2.301, 23.064], [-19.174, 2.767, 23.064], [-22.128, 3.234, 23.064], [-17.697, -3.297, 23.064], [-18.435, 5.566, 23.064], [-14.003, -0.964, 23.064]]}, "structure_relaxed_by_DFT": {"cell_angstrom": [[-7.386, 6.997, 0.0], [-11.08, -6.997, 0.0], [0.0, 0.0, 28.564]], "elements": ["Ni", "Ni", "Ni", "Ni", "Ni", "Ni", "Ni", "Ni", "Ni", "Ni", "Si", "Si", "Si", "Si", "Si", "Si", "Si", "Si", "Si", "Si", "Ni", "Ni", "Ni", "Ni", "Ni", "Ni", "Ni", "Ni", "Ni", "Ni", "Ni", "Ni", "Ni", "Ni", "Ni", "Ni", "Ni", "Ni", "Ni", "Ni", "Si", "Si", "Si", "Si", "Si", "Si", "Si", "Si", "Si", "Si", "Ni", "Ni", "Ni", "Ni", "Ni", "Ni", "Ni", "Ni", "Ni", "Ni", "Ni", "Ni", "Ni", "Ni", "Ni", "Ni", "Ni", "Ni", "Ni", "Ni", "Si", "Si", "Si", "Si", "Si", "Si", "Si", "Si", "Si", "Si", "Ni", "Ni", "Ni", "Ni", "Ni", "Ni", "Ni", "Ni", "Ni", "Ni", "Ni", "Ni", "Ni", "Ni", "Ni", "Ni", "Ni", "Ni", "Ni", "Ni", "Si", "Si", "Si", "Si", "Si", "Si", "Si", "Si", "Si", "Si", "Ni", "Ni", "Ni", "Ni", "Ni", "Ni", "Ni", "Ni", "Ni", "Ni", "Ti", "Ti", "Ti", "Ti", "Ti", "Ti", "Ti", "Ti", "Ti", "Ti", "Ti", "Ti", "Ti", "Ti", "Ti", "N", "N", "N", "N", "N", "N", "N", "N", "N", "N", "N", "N", "N", "N", "N", "Ti", "Ti", "Ti", "Ti", "Ti", "Ti", "Ti", "Ti", "Ti", "Ti", "Ti", "Ti", "Ti", "Ti", "Ti", "N", "N", "N", "N", "N", "N", "N", "N", "N", "N", "N", "N", "N", "N", "N", "Ti", "Ti", "Ti", "Ti", "Ti", "Ti", "Ti", "Ti", "Ti", "Ti", "Ti", "Ti", "Ti", "Ti", "Ti", "N", "N", "N", "N", "N", "N", "N", "N", "N", "N", "N", "N", "N", "N", "N", "Ti", "Ti", "Ti", "Ti", "Ti", "Ti", "Ti", "Ti", "Ti", "Ti", "Ti", "Ti", "Ti", "Ti", "Ti", "N", "N", "N", "N", "N", "N", "N", "N", "N", "N", "N", "N", "N", "N", "N"], "positions_angstrom": [[-13.852, 2.156, 5.5], [-10.159, 2.156, 5.5], [-6.466, 2.156, 5.5], [-2.773, 2.156, 5.5], [-10.159, -4.841, 5.5], [-6.466, -0.36, 6.156], [-2.772, -0.36, 6.156], [-17.545, -0.36, 6.156], [-13.852, -0.36, 6.156], [-10.159, -0.36, 6.156], [-6.465, -2.65, 6.143], [-10.159, 4.346, 6.143], [-6.465, 4.346, 6.143], [-13.852, -2.65, 6.143], [-10.159, -2.65, 6.143], [-12.006, 0.926, 6.118], [-8.312, 0.926, 6.118], [-4.619, 0.926, 6.118], [-12.006, -6.071, 6.118], [-15.699, 0.926, 6.118], [-12.005, 3.131, 6.807], [-8.312, 3.131, 6.807], [-4.619, 3.131, 6.807], [-12.005, -3.866, 6.807], [-8.312, -3.866, 6.807], [-4.619, -1.458, 7.31], [-8.312, 5.539, 7.31], [-15.699, -1.458, 7.31], [-12.005, -1.458, 7.31], [-8.312, -1.458, 7.31], [-13.851, 1.484, 7.817], [-10.158, 1.484, 7.817], [-6.465, 1.484, 7.817], [-2.772, 1.484, 7.817], [-10.158, -5.513, 7.817], [-6.464, -3.036, 8.434], [-10.157, 3.96, 8.434], [-6.464, 3.96, 8.434], [-13.851, -3.036, 8.434], [-10.157, -3.036, 8.434], [-6.465, -0.737, 8.528], [-2.772, -0.737, 8.528], [-17.545, -0.737, 8.528], [-13.852, -0.737, 8.528], [-10.159, -0.737, 8.528], [-12.004, 2.696, 9.004], [-8.31, 2.696, 9.004], [-4.617, 2.696, 9.004], [-12.004, -4.3, 9.004], [-8.31, -4.3, 9.004], [-12.005, 0.438, 9.233], [-8.312, 0.438, 9.233], [-4.618, 0.438, 9.233], [-0.925, 0.438, 9.233], [-15.698, 0.438, 9.233], [-4.616, -2.051, 9.813], [-8.31, 4.945, 9.813], [-15.696, -2.051, 9.813], [-12.003, -2.051, 9.813], [-8.31, -2.051, 9.813], [-13.833, 2.071, 10.322], [-10.138, 2.09, 10.336], [-6.481, 2.086, 10.285], [-2.785, 2.054, 10.26], [-10.154, -4.936, 10.295], [-6.48, -0.402, 10.791], [-2.732, -0.44, 10.81], [-17.514, -0.445, 10.827], [-13.833, -0.447, 10.823], [-10.178, -0.424, 10.814], [-6.444, -2.66, 11.064], [-10.133, 4.323, 11.188], [-6.47, 4.306, 11.094], [-13.872, -2.699, 11.011], [-10.162, -2.672, 11.046], [-12.005, 0.805, 11.446], [-8.35, 0.804, 11.528], [-4.617, 0.779, 11.466], [-0.868, 0.772, 11.515], [-15.636, 0.804, 11.448], [-11.968, 3.06, 11.729], [-8.287, 3.057, 11.753], [-4.638, 3.061, 11.651], [-12.033, -3.91, 11.595], [-8.308, -3.905, 11.649], [-4.606, -1.428, 12.149], [-8.27, 5.542, 12.292], [-15.67, -1.392, 12.29], [-12.019, -1.362, 12.356], [-8.313, -1.386, 12.182], [-13.796, 1.278, 12.862], [-10.296, 1.282, 12.907], [-6.46, 1.408, 12.75], [-2.738, 1.395, 12.682], [-10.005, -5.66, 12.767], [-6.451, -3.145, 13.245], [-10.018, 3.796, 13.463], [-6.394, 3.875, 13.335], [-13.923, -3.141, 13.203], [-10.269, -3.148, 13.222], [-6.48, -0.919, 13.864], [-2.675, -0.896, 13.81], [-6.3, 6.206, 13.713], [-13.876, -0.89, 13.725], [-10.257, -0.932, 13.846], [-11.997, 2.61, 13.986], [-8.164, 2.629, 14.066], [-4.576, 2.577, 13.944], [-12.058, -4.409, 13.825], [-8.323, -4.379, 13.86], [-12.061, 0.358, 14.676], [-8.318, 0.356, 14.063], [-4.581, 0.32, 13.897], [-0.85, 0.385, 14.007], [-15.539, 0.498, 14.644], [-4.568, -2.127, 14.421], [-8.085, 5.022, 14.748], [-15.674, -2.125, 14.728], [-12.234, -2.287, 14.722], [-8.393, -2.185, 14.403], [-20.777, -2.855, 16.524], [-23.688, -2.389, 16.618], [-26.526, -1.85, 16.628], [-17.066, -0.513, 16.497], [-19.971, -0.032, 16.584], [-22.885, 0.42, 16.237], [-25.848, 0.901, 16.566], [-21.373, -5.619, 16.621], [-24.332, -5.128, 16.652], [-16.196, 2.362, 16.573], [-19.168, 2.754, 16.572], [-22.148, 3.194, 16.602], [-17.736, -3.345, 16.521], [-18.315, 5.604, 16.616], [-13.965, -0.938, 16.479], [-22.513, -4.004, 16.745], [-25.446, -3.52, 16.724], [-17.342, 3.925, 16.773], [-18.84, -1.691, 16.628], [-21.785, -1.154, 16.757], [-24.724, -0.711, 16.735], [-27.661, -0.242, 16.759], [-12.156, 0.211, 16.63], [-15.126, 0.677, 16.597], [-18.062, 1.152, 16.699], [-21.055, 1.591, 16.63], [-23.993, 2.026, 16.692], [-19.597, -4.458, 16.711], [-20.257, 4.41, 16.599], [-15.868, -2.135, 16.63], [-19.54, -4.445, 18.767], [-22.488, -3.976, 18.791], [-25.491, -3.542, 18.806], [-15.865, -2.126, 18.721], [-18.85, -1.684, 18.749], [-21.776, -1.18, 18.768], [-24.675, -0.69, 18.809], [-27.655, -0.25, 18.805], [-12.178, 0.19, 18.764], [-15.13, 0.654, 18.738], [-18.062, 1.141, 18.758], [-21.056, 1.589, 18.765], [-23.984, 2.062, 18.748], [-17.354, 3.92, 18.788], [-20.281, 4.408, 18.737], [-20.673, -2.823, 18.73], [-23.623, -2.359, 18.765], [-26.561, -1.89, 18.771], [-16.98, -0.506, 18.695], [-19.914, -0.023, 18.719], [-22.876, 0.446, 18.782], [-25.835, 0.908, 18.737], [-21.404, -5.628, 18.74], [-24.353, -5.165, 18.732], [-16.223, 2.296, 18.733], [-19.199, 2.761, 18.722], [-22.138, 3.24, 18.71], [-17.704, -3.291, 18.697], [-18.439, 5.572, 18.742], [-14.016, -0.968, 18.689], [-20.66, -2.827, 20.908], [-23.615, -2.361, 20.908], [-26.57, -1.894, 20.908], [-16.967, -0.495, 20.908], [-19.922, -0.028, 20.908], [-22.876, 0.438, 20.908], [-25.831, 0.904, 20.908], [-21.399, -5.626, 20.908], [-24.354, -5.159, 20.908], [-16.229, 2.304, 20.908], [-19.183, 2.77, 20.908], [-22.138, 3.237, 20.908], [-17.706, -3.294, 20.908], [-18.444, 5.569, 20.908], [-14.013, -0.961, 20.908], [-22.507, -3.993, 20.908], [-25.462, -3.527, 20.908], [-17.337, 3.936, 20.908], [-18.814, -1.661, 20.908], [-21.768, -1.195, 20.908], [-24.723, -0.728, 20.908], [-27.678, -0.262, 20.908], [-12.166, 0.205, 20.908], [-15.121, 0.671, 20.908], [-18.075, 1.138, 20.908], [-21.03, 1.604, 20.908], [-23.984, 2.07, 20.908], [-19.552, -4.46, 20.908], [-20.291, 4.403, 20.908], [-15.859, -2.128, 20.908], [-19.552, -4.46, 23.021], [-22.507, -3.993, 23.021], [-25.462, -3.527, 23.021], [-15.859, -2.128, 23.021], [-18.814, -1.661, 23.021], [-21.768, -1.195, 23.021], [-24.723, -0.728, 23.021], [-27.678, -0.262, 23.021], [-12.166, 0.205, 23.021], [-15.121, 0.671, 23.021], [-18.075, 1.138, 23.021], [-21.03, 1.604, 23.021], [-23.984, 2.07, 23.021], [-17.337, 3.936, 23.021], [-20.291, 4.403, 23.021], [-20.66, -2.827, 23.021], [-23.615, -2.361, 23.021], [-26.57, -1.894, 23.021], [-16.967, -0.495, 23.021], [-19.922, -0.028, 23.021], [-22.876, 0.438, 23.021], [-25.831, 0.904, 23.021], [-21.399, -5.626, 23.021], [-24.354, -5.159, 23.021], [-16.229, 2.304, 23.021], [-19.183, 2.77, 23.021], [-22.138, 3.237, 23.021], [-17.706, -3.294, 23.021], [-18.444, 5.569, 23.021], [-14.013, -0.961, 23.021]]}, "run_times": ["search of a film's placings with PET-MAD (240 atoms): 145 s on 16 vCPUs (Intel Xeon).", "r²SCAN+rVV10 relaxation of a slab, 5 runs (120 to 240 atoms): 98 to 1,379 s each on 16 vCPUs (AMD EPYC)."]}